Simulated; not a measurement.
{"formula": "RaSr2In6O12", "space_group": "P-6", "property": "electric field gradients and quadrupole couplings", "method": {"name": "r²SCAN", "program": "dft", "known_error": "In our tests on 74 crystals, 83 quadrupole couplings of various elements lay typically 10% from the measured ones, and within 25% four times in five, though small ones can be far off."}, "notes": ["The gradients are for atoms at rest. Vzz is the tensor's principal value of largest size. A coupling is the size of eQVzz/h, for the isotope's tabulated quadrupole moment Q (Stone, IAEA, INDC(NDS)-0833, 2021). A site's number counts its element's sites in the structure's order.", "Spin–orbit coupling is left out, which can move the gradients at and beside In. In our tests it moved some heavy elements' by next to nothing, and Bi's in Bi₂Se₃ by over half.", "We haven't compared a gradient at Ra with measurement, so the known error doesn't cover it.", "The remaining notes are on the crystal's structure and ground state.", "Nearly all the compounds of Ra from which the hull is built are copies of like elements' compounds, so a missing competing phase is likelier than usual.", "The gap in r²SCAN is typically 20 to 30% too narrow, by our tests."], "structure": {"cell": {"a": 10.038, "c": 3.32}, "sites": [["Ra", "1a", 0, 0, 0], ["Sr", "1c", "1/3", "2/3", 0], ["Sr", "1f", "2/3", "1/3", 0.5], ["In", "3j", 0.0022, 0.3524, 0], ["In", "3k", 0.3509, 0.3498, 0.5], ["O", "3j", 0.1171, 0.8007, 0], ["O", "3j", 0.5226, 0.3971, 0], ["O", "3k", 0.1214, 0.5203, 0.5], ["O", "3k", 0.2914, 0.1057, 0.5]], "relaxed_in": "r²SCAN", "starting_structure": "a guess, made by putting other elements into another crystal's structure, with its cell estimated from like compounds, by learned potentials and a fit to DFT's volumes"}, "values": {"sites": {"Ra": {"Vzz_1e21_V_per_m2": 67.8, "asymmetry": 0.0}, "Sr1": {"Vzz_1e21_V_per_m2": -5.55, "asymmetry": 0.0, "isotope": "87Sr", "quadrupole_coupling_size_MHz": 40.9, "highest_NQR_line_MHz": 6.82}, "Sr2": {"Vzz_1e21_V_per_m2": -8.65, "asymmetry": 0.0, "isotope": "87Sr", "quadrupole_coupling_size_MHz": 63.8, "highest_NQR_line_MHz": 10.6}, "In1": {"Vzz_1e21_V_per_m2": 4.69, "asymmetry": 0.4, "Vzz_axis": "at right angles to c", "isotope": "115In", "quadrupole_coupling_size_MHz": 87.5, "highest_NQR_line_MHz": 14.4}, "In2": {"Vzz_1e21_V_per_m2": 4.79, "asymmetry": 0.06, "Vzz_axis": "at right angles to c", "isotope": "115In", "quadrupole_coupling_size_MHz": 89.4, "highest_NQR_line_MHz": 14.9}, "O1": {"Vzz_1e21_V_per_m2": -5.77, "asymmetry": 0.18, "isotope": "17O", "quadrupole_coupling_size_MHz": 3.57, "highest_NQR_line_MHz": 1.07}, "O2": {"Vzz_1e21_V_per_m2": -4.12, "asymmetry": 0.6, "isotope": "17O", "quadrupole_coupling_size_MHz": 2.55, "highest_NQR_line_MHz": 0.721}, "O3": {"Vzz_1e21_V_per_m2": -3.32, "asymmetry": 0.39, "isotope": "17O", "quadrupole_coupling_size_MHz": 2.06, "highest_NQR_line_MHz": 0.6}, "O4": {"Vzz_1e21_V_per_m2": -3.92, "asymmetry": 0.21, "isotope": "17O", "quadrupole_coupling_size_MHz": 2.42, "highest_NQR_line_MHz": 0.721}}}, "ground_state": {"method": "r²SCAN", "program": "dft", "energy_above_hull_meV_per_atom": 19, "magnetic_order": "none"}, "notes_on_the_results": {"notes": ["By Löwdin's projections, In1's p orbital along the axis of Vzz holds 0.39 electrons, and the two across it 0.40 each on average; In2's p orbital along the axis of Vzz holds 0.39 electrons, and the two across it 0.40 each on average. These counts move charge from anions to cations, so they compare only between sites with like neighbours, and to about 0.03 electron. In our tests an imbalance of under 0.2 electron followed the gradient poorly."]}, "run_times": {"this_property": ["r²SCAN single point with electric field gradients (21 atoms, 176 k-points): 58 s on 4 vCPUs (Intel Xeon).", "r²SCAN single point (21 atoms, 176 k-points): 75 s on 4 vCPUs (Intel Xeon).", "Together these used 8.9 vCPU-minutes."]}}